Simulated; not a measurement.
{"formula": "MnRuAs2", "space_group": "Pmn2_1", "property": "band gap", "method": {"name": "HSE06, without phonons or spin–orbit coupling", "program": "dft", "known_error": "In our tests HSE06 closed several narrow gaps, of up to 0.3 eV, and an optical one of 0.75 eV. A zero can also be false where the real crystal has a lower symmetry."}, "notes": ["The run keeps the crystal's symmetry, so it could miss a gap that needs orbitals or charges to order.", "The remaining notes are on the crystal's structure and ground state.", "r²SCAN can give a metal moments that are too large, or that the real one lacks, and can choose the wrong order."], "structure": {"cell": {"a": 3.698, "b": 5.541, "c": 6.134}, "sites": [["Mn", "2a", 0, 0.238, 0], ["Ru", "2a", 0, 0.7515, 0.1024], ["As", "2a", 0, 0.0651, 0.3881], ["As", "2a", 0, 0.544, 0.7154]], "relaxed_in": "r²SCAN", "starting_structure": "a calculated one, made by putting other elements into a structure from the Materials Project or the Crystallography Open Database and relaxing it with the learned potential PET-OMat"}, "values": {"band_gap_eV": 0.0}, "ground_state": {"method": "r²SCAN", "program": "dft", "energy_above_hull_meV_per_atom": 54, "band_gap_eV": 0.0, "magnetic_order": "ferromagnetic"}, "notes_on_the_results": {"notes": ["Neither spin has a gap at the Fermi level in HSE06."]}, "run_times": {"this_property": ["HSE06 single point with band energies (8 atoms, 128 k-points, bands at 10 k-points, spin-polarised): 4.2 min on 16 vCPUs (AMD EPYC).", "HSE06 single point (8 atoms, 128 k-points, spin-polarised): 2.1 min on 16 vCPUs (Intel Xeon).", "Together these used 1.7 vCPU-hours."]}}